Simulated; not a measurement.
{"formula": "Ta4MnPt5", "space_group": "P4/mmm", "property": "Bader charges", "method": {"name": "r²SCAN, with Bader's analysis of the density", "program": "our DFT code", "known_error": "In our tests on over 100 crystals, our DFT code's and VASP's mean charges of an element differed by 0.01 e in the median, and by about 0.3 e at most, in perchlorates, where our DFT code's match a calculation with all the electrons."}, "notes": ["Sites are numbered by element in the order of the structure's list, and are given only where an element's atoms differ by 0.05 e or more.", "A Bader charge is not an oxidation state: in a salt it's usually smaller, and in an alloy it also counts how the atoms share the space.", "Our own script averages the atoms' charges, and gives any maximum of the density on a bond between two like atoms of a non-metal or metalloid to those atoms.", "Electrons between the atoms, as in an electride, count as an atom's unless the density has a maximum there.", "The values leave out spin–orbit coupling.", "The remaining notes are on the crystal's structure and ground state.", "r²SCAN can give a metal moments that are too large, or that the real one lacks, and can choose the wrong order."], "structure": {"cell": {"a": 2.813, "c": 20.041}, "sites": [["Ta", "2g", 0, 0, 0.1939], ["Ta", "2g", 0, 0, 0.3981], ["Mn", "1a", 0, 0, 0], ["Pt", "1d", 0.5, 0.5, 0.5], ["Pt", "2h", 0.5, 0.5, 0.0945], ["Pt", "2h", 0.5, 0.5, 0.2956]], "relaxed_in": "r²SCAN", "starting_structure": "a calculated one from the Alexandria database"}, "values": {"mean_charges_e": {"Ta": 1.19, "Mn": 0.89, "Pt": -1.13}, "charges_of_unlike_sites_e": {"Pt1": -1.18, "Pt2": -1.06, "Pt3": -1.17}, "mean_basin_volumes_Å3": {"Ta": 13.4, "Mn": 10.6, "Pt": 18.9}}, "ground_state": {"method": "r²SCAN", "program": "our DFT code", "energy_above_hull_meV_per_atom": 3, "magnetic_order": "antiferromagnetic"}, "run_times": {"this_property": ["Our DFT code, r²SCAN single point with Bader charges (40 atoms, 324 k-points, spin-polarised): 3.4 min on 16 vCPUs (AMD EPYC)."]}}